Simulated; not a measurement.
{"formula": "Hg3SiO2F6", "space_group": "P-3m1", "property": "refractive index and optical absorption", "method": {"name": "r²SCAN+rVV10 by independent particles, moved to HSE06's gap, without excitons, local fields, phonons or spin–orbit coupling", "program": "dft", "known_error": "In our tests on 54 crystals with direct gaps over 1.2 eV, it missed the refractive index measured below the gap by 3% on average, while Abbe numbers were about a quarter too high, and absorption near the edge was often only half the measured."}, "notes": ["Local fields would lower the index and the absorption most for light polarised perpendicular to its layers. In our tests on four layered semiconductors, that index less the one within the layers was 0.2 to 0.6 too high, so a large birefringence may be half the real one, and a small one many times too small or of the wrong sign. If p, d or f levels of Hg form a band edge, spin–orbit coupling mixes them, which can brighten a weak or forbidden transition, though not one that parity forbids, and can shrink the spread between polarisations.", "The onsets share the error of HSE06's gap. In our tests on 150 semiconductors to which it gave 1 to 4 eV, HSE06 missed the measured gap by 0.3 eV on average, and was up to about 1 eV too narrow in ionic ones.", "The remaining notes are on the crystal's structure and ground state.", "The gap of a halide in r²SCAN+rVV10 is typically 25 to 35% too narrow, by our tests."], "caution": "Some of these results are doubtful; see the notes after them.", "values": {"refractive_index_at_long_wavelengths": 1.72, "electronic_permittivity": 2.95, "refractive_index_at_589_nm": 1.75, "refractive_index_at_589_nm_by_polarisation": {"across c": 1.8, "along c": 1.63}, "birefringence_at_long_wavelengths": 0.158, "birefringence_at_589_nm": 0.174, "abbe_number": 33, "onset_of_direct_absorption_at_1_per_μm_eV": 3.97, "onset_above_band_gap_eV": 0.17, "onset_of_direct_absorption_at_10_per_μm_eV": 5.71, "direct_absorption_at_589_nm_per_μm": 0, "efficiency_of_an_ideal_solar_cell_0.5_μm_thick_by_direct_absorption_percent": 0.0}, "structure": {"cell": {"a": 6.755, "c": 4.601}, "sites": [["Hg", "3e", 0.5, 0, 0], ["Si", "1b", 0, 0, 0.5], ["O", "2d", "1/3", "2/3", 0.1341], ["F", "6i", 0.1193, 0.8807, 0.7096]], "relaxed_in": "r²SCAN+rVV10", "starting_structure": "a calculated one, made by putting other elements into a structure from the Materials Project or the Crystallography Open Database and relaxing it with the learned potential PET-OMat"}, "ground_state": {"method": "r²SCAN+rVV10", "program": "dft", "energy_above_hull_meV_per_atom": 0, "magnetic_order": "none"}, "notes_on_the_results": {"notes": ["Every transition is moved up by 1.19 eV, which makes the least direct gap 3.89 eV, as in HSE06. The band gap in HSE06 is 3.80 eV, and without phonons nothing is absorbed between the two.", "The transition across r²SCAN+rVV10's least direct gap, at Γ, is forbidden or nearly so: its Kane energy 2|p|²/m is under 0.01 eV. The first transition at that point whose mean Kane energy is 1 eV or more lies 1.83 eV higher.", "Some polarisation reaches 1 per μm at 3.95 eV, and at 5.09 eV all of them do, a spread of 1.13 eV. By axis, it is first reached at 3.95 eV across c and 5.09 eV along c.", "Up to 11 eV, the mean ε₂, smoothed by 0.1 eV, has peaks of 3.1 at 6.9 eV and 3.6 at 9.5 eV.", "Spin–orbit coupling, which is left out, narrows the least direct gap by 0.17 eV, and may move the onsets by as much."]}, "run_times": {"this_property": ["HSE06 single point with band energies (12 atoms, 60 k-points, bands at 3 k-points): 14 s on 16 vCPUs (AMD EPYC).", "r²SCAN+rVV10 single point with independent-particle optics (12 atoms, 96 k-points, 98 bands, k·p interpolation between the k-points): 57 s on 4 vCPUs (Intel Xeon).", "r²SCAN+rVV10 single point with independent-particle optics (12 atoms, 96 k-points, 1 k-point for the optics, 20 empty bands): 26 s on 4 vCPUs (Intel Xeon).", "Together these used 9.3 vCPU-minutes."]}}